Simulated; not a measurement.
{"formula": "Mg2InTaO6", "space_group": "R3", "property": "surface energy and band edges", "of": {"face": "(0 1 -1 2)", "terminations": ["half a plane of O, with O at 0.19 Å and 2 Mg at 0.45 Å beneath it as cut", "half a plane of O, with 2 O at 1.41 Å beneath it as cut"]}, "method": {"name": "r²SCAN on a slab", "program": "dft"}, "notes": ["The cut leaves half of one plane on each side, and a face that ends in a whole plane can have very different values.", "The cut breaks 10.2 Mg–O (2.01 to 2.21 Å), 5.1 In–O (2.09 to 2.27 Å) and 1.7 Ta–O (1.94 Å) bonds per nm², for the two new faces together.", "The slab's two sides differ, so its energy and stress are their means, and any pair of numbers is in the order of the terminations.", "The slab is bare and stoichiometric. A learned potential (PET-OMat) chose its cut.", "The values leave out spin–orbit coupling.", "The remaining notes are on the crystal's structure and ground state.", "In a wide-gap oxide of Ti, V, Nb, Ta, Mo or W, the gap in r²SCAN is typically 0 to 15% below the measured edge of absorption, by our tests."], "caution": "Some of these results are doubtful; see the notes after them.", "values": {"mean_surface_energy_J_per_m2": null, "ionisation_energy_eV": null, "electron_affinity_eV": null}, "structure": {"cell": {"a": 5.241, "c": 14.131}, "sites": [["Mg", "3a", 0, 0, 0], ["Mg", "3a", 0, 0, 0.5003], ["In", "3a", 0, 0, 0.2135], ["Ta", "3a", 0, 0, 0.7071], ["O", "9b", 0.009, 0.7143, 0.6087], ["O", "9b", 0.0275, 0.3421, 0.7699]], "relaxed_in": "r²SCAN", "starting_structure": "a calculated one, made by putting other elements into a structure from the Materials Project or the Crystallography Open Database and relaxing it with the learned potential PET-OMat", "slab": {"atoms": 100, "thickness_A": 19.1, "surface_cell": {"a": 7.67, "b": 7.67, "gamma": 86.2}}}, "ground_state": {"method": "r²SCAN", "program": "dft", "energy_above_hull_meV_per_atom": 21, "magnetic_order": "none"}, "notes_on_the_results": {"notes": ["As cut, the slab has an electric field inside, from a polar cut or from charge that passes between its sides, and it wasn't relaxed. Another termination of this face needn't have one. Such a field tilts a slab's levels, and makes its energy depend on its thickness. So its figures are unreliable, and none is given as a value."], "on_the_method": {"known_error": "None applies, since it gives no value."}}, "run_times": {"this_property": ["The learned potential PET-OMat, first guess at the structure, which DFT may not use (10 atoms): 10 s on 4 vCPUs (AMD EPYC).", "The learned potential PET-OMat, screening and relaxations of candidate slabs, 6 runs (at most 128 atoms): from 86 s (1 face) to 8.8 min (14 faces) on 16 vCPUs, summing to 20 min.", "r²SCAN single point, 19 runs: from 14 s (40 atoms, 12 k-points, cell with vacuum) to 5.6 min (90 atoms, 55 k-points, cell with vacuum) on 16 vCPUs, summing to 25 min.", "r²SCAN single point, 8 runs: from 6 s (10 atoms, 108 k-points) to 25 s (20 atoms, 63 k-points) on 4 vCPUs (AMD EPYC), summing to 89 s.", "r²SCAN relaxation in a fixed cell, 2 runs (9 k-points, cell with vacuum, 6 steps): 23 s (40 atoms) and 32 s (60 atoms) on 16 vCPUs (AMD EPYC).", "r²SCAN single point with band energies (60 atoms, 12 k-points, bands at 29 k-points, cell with vacuum): 57 s on 16 vCPUs (AMD EPYC).", "r²SCAN single point with band energies (10 atoms, 4×4×4 k-mesh, bands at 1 k-point): 5 s on 4 vCPUs (AMD EPYC).", "HSE06 single point with band energies (10 atoms, 4×4×4 k-mesh, bands at 3 k-points): 16 s on 16 vCPUs (AMD EPYC).", "HSE06 single point (40 atoms, 6 k-points, cell with vacuum): 70 s on 16 vCPUs (Intel Xeon).", "Together these used 13 vCPU-hours.", "These runs were for 7 cuts of its faces together."]}}